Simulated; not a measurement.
{"series": "Ru(cymene)(tmm)* → Ru(cyclo[C(C(CH3)2)CHCHC(CH3)CHCH])(tmm)* + H* (tmm is trimethylenemethane, C4H6) (cymene is p-cymene, C10H14) on Ru(0001)", "what_changes": "the layer that covers the face", "about": "These values are gathered from the members' own records, and the series may have further members that aren't given here. A pair of members is compared in the methods that have both. The methods disagree on it if two put it in opposite orders, each by more than any stated margin, and it's otherwise too close to tell if one is within that margin. Signs are counted likewise. A percentage is null where the mean size is within the margin. Agreement between methods doesn't show that they're right.", "quantities": [{"quantity": "the top above the free molecule, in eV", "methods_and_checks": ["Plane-wave PAW DFT. rev-vdW-DF2 made the structures and vibrations, from starts that learned potentials proposed, and r²SCAN+rVV10, optB88-vdW and RPBE are single points on those structures. optB88-vdW is close kin to rev-vdW-DF2, so their agreement shows little. RPBE has no dispersion, so it binds large fragments too weakly, to the slab and to each other. A star marks what is adsorbed. Energies are electronic, with no zero-point energy unless they say so. PET-MAD ran with D3 dispersion. A covered cell keeps its whole layer, and no barrier to getting through that is counted. Against 15 barriers of small molecules on Ru, Rh, Ir and NiAl, derived from measurements (three are those of functionals that match molecular beams, one of them RPBE), the mean absolute error was 0.41 eV (46% of the mean size) in rev-vdW-DF2, 0.50 (55%) in r²SCAN+rVV10, 0.35 (39%) in optB88-vdW and 0.16 (18%) in RPBE. On average rev-vdW-DF2 put the 7 from the gas 0.56 eV (77%) too low, the 5 splittings on the surface 0.29 eV (31%) too low and the 3 recombinations 0.28 eV (22%) too high. In rev-vdW-DF2, 29 differences between them of over 0.2 eV (0.87 on average) were 58% off, and 86% had the right sign. So rev-vdW-DF2 missed our pass mark (0.2 eV and 25%, with differences under 50% off and 85% right in sign). RPBE met it. Trends between faces are barely tested. No measured case had a halogen, a precursor or a large ligand, or was on Mo or a silicide. That check is of clean faces. Among spectators only two values were checked, water's binding among O on Ru and CO's barrier to burning among O on Rh (with 0.44 of a layer, against the measured 0.5), and the mean absolute error was 0.18 eV (20% of the mean size) in rev-vdW-DF2, 0.33 (37%) in r²SCAN+rVV10, 0.18 (21%) in optB88-vdW and 0.27 (30%) in RPBE. These are too few for a pass."], "members": [{"member": "none", "rev-vdW-DF2": -1.6, "r²SCAN+rVV10": -2.1, "optB88-vdW": -1.45, "RPBE": 1.41}, {"member": "tmm*, 3 in the cell, or 1.9 a nm² (tmm is trimethylenemethane, C4H6)", "note": "Its own record lists doubts.", "rev-vdW-DF2": 0.0, "r²SCAN+rVV10": -0.48, "optB88-vdW": 0.13, "RPBE": 3.75}, {"member": "NH*, 6 in the cell, or 3.8 a nm²", "note": "Its own record lists doubts.", "rev-vdW-DF2": -0.6, "r²SCAN+rVV10": -1.03, "optB88-vdW": -0.49, "RPBE": 2.5}, {"member": "H*, 8 in the cell, or 5.0 a nm²", "note": "Its own record lists doubts.", "rev-vdW-DF2": -1.46, "r²SCAN+rVV10": -1.95, "optB88-vdW": -1.32, "RPBE": 1.57}, {"member": "O*, 8 in the cell, or 5.0 a nm²", "note": "Its own record lists doubts.", "rev-vdW-DF2": -0.97, "r²SCAN+rVV10": -1.37, "optB88-vdW": -0.86, "RPBE": 2.15}, {"member": "CO*, 12 in the cell, or 7.5 a nm²", "note": "Its own record lists doubts.", "rev-vdW-DF2": -0.98, "r²SCAN+rVV10": -1.47, "optB88-vdW": -0.74, "RPBE": 3.96}, {"member": "NH*, 12 in the cell, or 7.5 a nm²", "note": "Its own record lists doubts. ", "rev-vdW-DF2": 0.03, "r²SCAN+rVV10": -0.49, "optB88-vdW": 0.02, "RPBE": 3.29}, {"member": "O*, 12 in the cell, or 7.5 a nm²", "note": "Its own record lists doubts.", "rev-vdW-DF2": -0.33, "r²SCAN+rVV10": -0.73, "optB88-vdW": -0.29, "RPBE": 2.83}, {"member": "H*, 16 in the cell, or 10.1 a nm²", "note": "Its own record lists doubts.", "rev-vdW-DF2": -1.16, "r²SCAN+rVV10": -1.64, "optB88-vdW": -1.06, "RPBE": 1.91}], "agreement": {"margin": 0.05, "all methods but RPBE": {"on_each_member's_sign": {"agree": 7, "disagree": 1, "too_close_to_tell": 1}, "on_each_pair's_order": {"agree": 34, "disagree": 1, "too_close_to_tell": 1}}, "all methods": {"on_each_member's_sign": {"agree": 0, "disagree": 9}, "on_each_pair's_order": {"agree": 30, "disagree": 5, "too_close_to_tell": 1}}, "r²SCAN+rVV10 against rev-vdW-DF2": {"on_each_member's_sign": {"agree": 7, "disagree": 0, "too_close_to_tell": 2}, "on_each_pair's_order": {"agree": 34, "disagree": 0, "too_close_to_tell": 2}, "mean_difference": -0.466, "mean_absolute_difference_as_percent_of_the_mean_size": 58.8, "mean_absolute_difference_in_changes_between_members_as_percent_of_their_mean_size": 7.0}, "optB88-vdW against rev-vdW-DF2": {"on_each_member's_sign": {"agree": 7, "disagree": 0, "too_close_to_tell": 2}, "on_each_pair's_order": {"agree": 34, "disagree": 0, "too_close_to_tell": 2}, "mean_difference": 0.112, "mean_absolute_difference_as_percent_of_the_mean_size": 14.4, "mean_absolute_difference_in_changes_between_members_as_percent_of_their_mean_size": 11.1}, "RPBE against rev-vdW-DF2": {"on_each_member's_sign": {"agree": 0, "disagree": 7, "too_close_to_tell": 2}, "on_each_pair's_order": {"agree": 30, "disagree": 4, "too_close_to_tell": 2}, "mean_difference": 3.38, "mean_absolute_difference_as_percent_of_the_mean_size": 426.9, "mean_absolute_difference_in_changes_between_members_as_percent_of_their_mean_size": 79.8}}}]}